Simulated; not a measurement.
{"formula": "Fe4OF6", "space_group": "P-1", "property": "effective masses", "method": {"name": "r²SCAN+U without spin–orbit coupling or phonons, as the bare bands' conductivity masses, averaged over each edge's carriers at 300 K", "program": "The DFT code and BoltzTraP2 26.3.1"}, "notes": ["A carrier's mass is the harmonic mean over directions.", "The distance to the next band is the least at one k-point, among the states within 0.1 eV of the edge.", "The moments are held in their order, which a real crystal may have lost at 300 K. Another order, even of nearly the same energy, can halve or double a heavy mass.", "Values are capped at 50 mₑ. A heavier mass is only rough, and the interpolation's noise can make it far too light.", "These masses can depend strongly on the U, and with the same U two codes differed by a quarter in one of our tests. Real carriers in such a crystal may hop as small polarons, which are left out.", "Coordinates of k are in the reciprocal axes of the conventional cell.", "The remaining notes are on the crystal's structure and ground state.", "In our tests on five chlorides and bromides, the gap in r²SCAN with a U was up to 1.5 eV too narrow. We have tested no fluoride, whose gap may be several eV too narrow.", "r²SCAN+U can choose the wrong magnetic order, or give one to a crystal that really has none."], "caution": "Some of these results are doubtful; see the notes after them.", "values": {"electron_mass_mₑ": 0.58, "electron_masses_by_direction_mₑ": {"at 27° from a": 0.54, "at 8° from [01−1]": 0.58, "at 8° from [111]": 0.61}, "electron_density_of_states_mass_mₑ": 0.57, "effective_density_of_conduction_states_at_300_K_per_cm3": 1.1e+19, "conduction_bottom_at": "Γ", "distance_to_the_next_conduction_band_of_its_spin_eV": 0.82, "hole_mass_mₑ": "over 50", "hole_masses_by_direction_mₑ": {"at 4° from [1−1−1]": "over 50", "at 30° from [110]": "over 50", "at 8° from [01−1]": "over 50"}, "hole_density_of_states_mass_mₑ": 31, "effective_density_of_valence_states_at_300_K_per_cm3": 4.4e+21, "valence_top_at": "zone-boundary point k = (0.5, −0.5, 0)", "distance_to_the_next_valence_band_of_its_spin_eV": 0.01}, "structure": {"cell": {"a": 5.096, "b": 7.056, "c": 7.065, "alpha": 91.41, "beta": 90.26, "gamma": 90.51}, "sites": [["Fe", "2i", 0.0309, 0.2468, 0.0285], ["Fe", "2i", 0.0576, 0.2464, 0.5099], ["Fe", "2i", 0.4414, 0.9888, 0.2551], ["Fe", "2i", 0.4683, 0.4755, 0.2567], ["O", "2i", 0.2543, 0.2462, 0.2526], ["F", "2i", 0.1262, 0.7838, 0.2272], ["F", "2i", 0.2443, 0.5589, 0.5224], ["F", "2i", 0.2482, 0.5289, 0.9599], ["F", "2i", 0.2499, 0.9523, 0.536], ["F", "2i", 0.2553, 0.9796, 0.9396], ["F", "2i", 0.3788, 0.2658, 0.6959]], "relaxed_in": "r²SCAN+U (U = 2.5 eV on Fe)", "starting_structure": "a calculated one from the Materials Project"}, "ground_state": {"method": "r²SCAN+U", "program": "dft", "energy_above_hull_meV_per_atom": 37, "magnetic_order": "antiferromagnetic"}, "notes_on_the_results": {"notes": ["Holes, whose edge lies at the zone-boundary point k = (0.5, −0.5, 0): 51 mₑ at 4° from [1−1−1], 110 at 30° from [110] and 270 at 8° from [01−1], with a harmonic mean of 94. Their density-of-states mass, with all bands and valleys, is 31.4 mₑ. At the edge's own wavevector, the next band of its spin lies 0.07 eV lower. Among the states within 0.1 eV of the edge, that vertical distance falls to about 0.01 eV.", "HSE06 puts the valence top at zone-boundary point k = (0.5, 0, −0.5), so the holes' masses may differ from these.", "The remaining notes are on the crystal's structure and ground state.", "The crystal's relaxation began in space group P1 with 22 atoms in the primitive cell, and ended within 0.03 Å of the higher symmetry of space group P-1.", "The lowest calculated mixture of competing phases rests on the fitted energy of Fe, with which that metal's compounds are usually off by 0.1 eV for each of its atoms, and seldom by over 0.3. Alloys and other metal-rich compounds of Fe are left out in r²SCAN+U, and one of them might lower the mixture."], "on_the_method": {"known_error": "We have no test on magnets or on bands as narrow as its holes', whose masses depend strongly on the functional and the U, and whose real carriers often hop as small polarons."}}, "run_times": {"this_property": ["r²SCAN+U single point with band energies, 6 runs (22 atoms, 160 k-points, spin-polarised): from 32 s (bands at 1 k-point) to 6.2 min (bands at 320 k-points) on 16 vCPUs, summing to 14 min.", "BoltzTraP2, band interpolation and Boltzmann transport (22 atoms, 10 bands, 463 irreducible k-points): 12 s on 4 vCPUs (AMD EPYC).", "Together these used 3.6 vCPU-hours."]}}